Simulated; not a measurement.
{"formula": "Zr2NiPtCu2In2", "space_group": "P-4m2", "property": "optical response and colour of a metal", "method": {"name": "r²SCAN", "program": "dft", "known_error": "In our tests on 21 metals, its reflectance near 633 nm missed the measured one by 4 percentage points in the median, but by 19 to 28 in copper, TiN and AuAl₂, and in an earlier test by 38 in VN."}, "notes": ["The spectrum is that of independent particles, without local fields or spin–orbit coupling. The free electrons' damping isn't calculated, but taken as 0.1 eV. The transitions between bands are smeared by 0.1 eV, and their lifetimes, which would smooth peaks and dips, are left out.", "A reflectance is a flat surface's at normal incidence, and the colour is that of its mirror reflection in daylight. They and ε are means over polarisations. The film is free-standing and has that mean ε, and the sunlight is AM1.5G. The sphere is far smaller than the wavelength, and a value for a range is a mean over photon energy. The dip is the lowest clear local minimum from 390 to 750 nm, and its place is only rough.", "r²SCAN puts the filled d bands of Cu too high, so any transitions from them begin too low, in a true metal by some tenths of an eV.", "The lowest plasmon is taken as the first energy at which ε₁ rises through zero with an ε₂ under 2, or under 5 if that zero is sharp. The strongest peak of energy loss can lie far higher. Over 8 eV ε₁ often grazes zero, so the plasmon can be many eV wide, and another zero could have counted. Its energy hasn't been tested against measurement."], "values": {"unscreened_plasma_energy_of_free_electrons_eV": 3.21, "polarisation_of_plasmon_and_onset": "none, as they are those of the mean ε", "lowest_plasmon_eV": 13.81, "interband_onset_eV": null, "reflectance_percent": {"450 nm": 45, "550 nm": 43, "633 nm": 46, "650 nm": 47}, "permittivity_at_633_nm": {"ε1": 3.4, "ε2": 15}, "dip_in_reflectance": {"wavelength_nm": 510, "reflectance_percent": 42}, "interband_ε2": {"0.5 eV": 6.7, "0.75 eV": 21, "1 eV": 42, "1.25 eV": 31, "1.5 eV": 25, "2 eV": 15, "3 eV": 15, "5 eV": 12}, "colour_CIELAB": {"L*": 72, "a*": 3, "b*": 0, "C*": 3}, "sunlight_absorbed_by_an_opaque_piece_percent": 49, "daylight_through_a_10_nm_film_percent": 30, "width_of_hyperbolic_range_eV": 0.0, "absorption_of_a_small_sphere_in_water_um2_per_um3": {"400 to 700 nm": 12, "700 to 1350 nm": 4.9}, "mean_interband_ε2_from_800_to_2500_nm": 27}, "structure": {"cell": {"a": 4.514, "c": 6.491}, "sites": [["Zr", "2g", 0, 0.5, 0.2436], ["Ni", "1a", 0, 0, 0], ["Pt", "1c", 0.5, 0.5, 0.5], ["Cu", "1b", 0.5, 0.5, 0], ["Cu", "1d", 0, 0, 0.5], ["In", "2g", 0, 0.5, 0.7612]], "relaxed_in": "r²SCAN", "starting_structure": "a calculated one from the Open Quantum Materials Database"}, "ground_state": {"method": "r²SCAN", "program": "dft", "energy_above_hull_meV_per_atom": 22, "magnetic_order": "none"}, "notes_on_the_results": {"notes": ["The mean ε₁ first rises through zero at 0.52 eV, but with an ε₂ of 13 that is too damped to count as a plasmon. The lowest zero that is sharp, or has little loss, is the plasmon at 13.81 eV.", "Up to 8 eV, the mean ε₂ of the transitions between bands has local peaks of 42 at 1.0 eV and 17 at 3.3 eV. It is already over 1 at 0.3 eV, the lowest energy that is looked at, so no onset is given. A clear window, in which it stays under 1 just above the plasmon, is looked for only where the plasmon lies under 5 eV.", "The absorption of a small sphere of it in water has no strong, clear peak between 0.5 and 5 eV, but rises to 43 μm² per μm³ by 5 eV. The sphere's plasmon needs ε₁ near −3.5 and a small ε₂."]}, "run_times": {"this_property": ["r²SCAN single point with independent-particle optics (8 atoms, 490 k-points, 245-point k-mesh for the optics, 124 bands, k·p interpolation between the k-points): 71 s on 4 vCPUs (AMD EPYC)."]}}